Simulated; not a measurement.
{"title": "On LiF(100), one Li atom takes 1 Cl in exchange for the surface's halide", "sort": "ligand exchange", "process": "A model of a step in thermal atomic layer etching. Materials and reagents are varied systematically, so this pair needn't be a known or workable etch.", "surface": "LiF(100). The reacting atom is one of the top Li atoms, chosen for its low coordination. It starts with 5 F as neighbours, of which no F is terminal.", "notation": "Each energy is that of its equation's right side less the left, so it's negative where energy is released. What isn't in square brackets is a gas.", "series": [{"series": "On fluorides and fluorinated surfaces, a metal atom takes 1 Cl in exchange for the surface's halide", "what_changes": "the surface", "here": "LiF(100)"}, {"series": "On LiF(100), one Li atom takes 1 of an anionic ligand in exchange for the surface's halide", "what_changes": "the ligand", "here": "Cl"}, {"series": "On fluorides and fluorinated surfaces, a metal atom takes as many Cl as its valence", "what_changes": "the surface", "here": "LiF(100)"}], "method": {"slab": "The slab was cut from the crystal, at r²SCAN+rVV10's lattice, as a stoichiometric and nonpolar one whose ending the learned potential PET-MAD chose. Both its sides were relaxed in r²SCAN+rVV10 before its lowest atoms were held. For this record DFT relaxed all but the 60 held atoms of the slab's 150 (Li₇₅F₇₅), in a periodic cell of 11.58 by 11.58 Å at 118° (1.18 nm²) that is 27.5 Å high.", "dft": "Plane-wave PAW DFT in our DFT code, with a cutoff of 570 eV (around which the plane waves fade out), the Γ point alone, Gaussian smearing of 0.02 eV and a dipole correction. Each gas is one molecule in a box, at the same cutoff. Structures were converged on r²SCAN+rVV10's own forces, to 0.03 eV/Å unless a doubt says otherwise, by our optimiser, in which a learned potential only chooses the next point. Each energy is then a single point with a search for lower electronic states, magnetic ones included. The values in HSE06-D3(BJ), rev-vdW-DF2, RPBE and ωB97M-V are such single points on r²SCAN+rVV10's structures, and not those methods' own minima or saddles. RPBE has no dispersion term, so can put a state that dispersion binds, as it does a large adsorbed molecule, far too high.", "search": "Each changed surface was searched with the potential PET-MAD-S 1.6, learned from r²SCAN without spin, with D3(BJ) added, in 144 to 480 relaxations from random starts, short hot dynamics, ligands placed anew and hops of anions. Only forms in which every ligand is whole and bonded to the reacting atom, and no other metal atom has moved by over 1.6 Å, were counted. Those counts include a deeper search, from new starts and with more moves of anions, for the surface without its Li atom and 1 F. The vacancy was also searched without the limit on moves, which gained 0.1 eV at most. Molecules' shapes and spins were searched with the learned potential OrbMol-v2. DFT relaxed the lowest one or few of each, and its own lowest is given. A lower form may exist.", "crystal": "The bulk crystal is LiF in the space group Fm-3m, relaxed in r²SCAN+rVV10, with a 9×9×9 mesh of k-points."}, "known_errors": ["This sort missed our check against the temperatures at which chlorosilanes and TiCl₄ begin to etch fluoride powders, which tests only an order. Over 17 cases, the energy of an atom's whole removal from one flat face in r²SCAN+rVV10 put 28 of 38 like pairs (74%) in the measured order, where the mark was 75% and chance gives 50%. Those cases rest on seven slabs, and no other ligand or sort of surface was tested.", "A search with twice the effort and another seed led DFT to a form of one of the changed surfaces over 0.1 eV lower in 11 of 46 repeated cases (by up to 1.33 eV). Those repeats were made without any deeper search. On halides, slabs with 1.5 to 2.1 times the atoms changed 12 cases' energies by 0.076 eV on average (2.1% of their mean size), and by at most 0.22. VASP, on the same structures and where it found the same total moments, changed 26 cases' energies by 0.035 eV on average (1.3% of their mean size), and by at most 0.18. A finer k-mesh changed 24 cases' energies by 0.007 eV on average (0.2% of their mean size), and by at most 0.08.", "With two or more ligands on the atom, one search alone can miss a far lower form. ", "Molecules and crystals passed our check of the changes between like cases, against measured or tabulated enthalpies, which include the vibrations that these energies lack. r²SCAN+rVV10's mean errors, with their shares of the enthalpies' mean size, were 0.17 eV (5%) for 19 sublimations of halides, 0.10 eV (9%) for 13 gaseous dimers and adducts, 0.31 eV (33%) for 9 gas reactions that each exchange two to four F for Cl (half of it from InF₃ alone) and 0.33 eV (35%) for 4 reactions that form gaseous acetylacetonates. In the first two groups its values mostly lie above the enthalpies. On r²SCAN+rVV10's structures the four shares were 4, 8, 50 and 52% in HSE06-D3(BJ); 11, 10, 39 and 46% in rev-vdW-DF2; 43, 42, 41 and 53% in RPBE; 4, 5, 35 and 24% in ωB97M-V.", "Energies are electronic ones, extrapolated to no smearing, with no zero-point, thermal or entropy terms and no spin–orbit coupling. They hold for this slab and coverage, and the slab's size wasn't varied for this case.", "These are differences between minima. No barrier was calculated, nor any decomposition of the ligands, and each gas is the one written molecule, though some would condense or form larger ones."], "values": [{"quantity": "energy to take up the last ligand from its acid", "definition": "[the starting surface] + HCl → [the surface with 1 Cl on its Li atom and 1 F fewer] + HF", "eV": {"r²SCAN+rVV10": 0.29, "HSE06-D3(BJ)": 0.1, "rev-vdW-DF2": 0.36, "RPBE": 0.45, "ωB97M-V": 0.25}, "agreement": "The 4 methods with dispersion agree on the sign, and span 0.26 eV, or 90% of r²SCAN+rVV10's value. RPBE, without dispersion, has the same sign as r²SCAN+rVV10."}, {"quantity": "energy for the atom to leave with its ligands", "definition": "[the surface with 1 Cl on its Li atom and 1 F fewer] → [the surface without its Li atom and 1 F] + LiCl", "eV": {"r²SCAN+rVV10": 3.49, "HSE06-D3(BJ)": 3.71, "rev-vdW-DF2": 3.15, "RPBE": 2.49, "ωB97M-V": 3.44}, "agreement": "The 4 methods with dispersion agree on the sign, and span 0.56 eV, or 16% of r²SCAN+rVV10's value. RPBE, without dispersion, has the same sign as r²SCAN+rVV10."}, {"quantity": "energy for the atom to leave as its plain halide", "definition": "[the starting surface] → [the surface without its Li atom and 1 F] + LiF", "eV": {"r²SCAN+rVV10": 4.18, "HSE06-D3(BJ)": 4.22, "rev-vdW-DF2": 3.79, "RPBE": 3.25, "ωB97M-V": 4.07}, "agreement": "The 4 methods with dispersion agree on the sign, and span 0.43 eV, or 10% of r²SCAN+rVV10's value. RPBE, without dispersion, has the same sign as r²SCAN+rVV10."}, {"quantity": "energy of the whole removal from this site", "definition": "[the starting surface] + HCl → [the surface without its Li atom and 1 F] + LiCl + HF", "eV": {"r²SCAN+rVV10": 3.79, "HSE06-D3(BJ)": 3.81, "rev-vdW-DF2": 3.51, "RPBE": 2.94, "ωB97M-V": 3.69}, "agreement": "The 4 methods with dispersion agree on the sign, and span 0.30 eV, or 8% of r²SCAN+rVV10's value. RPBE, without dispersion, has the same sign as r²SCAN+rVV10."}, {"quantity": "energy of the whole removal from the bulk crystal", "definition": "[one Li atom's share of the bulk crystal] + HCl → LiCl + HF", "eV": {"r²SCAN+rVV10": 2.63, "HSE06-D3(BJ)": 2.7, "rev-vdW-DF2": 2.45, "RPBE": 2.03, "ωB97M-V": 2.55}, "agreement": "The 4 methods with dispersion agree on the sign, and span 0.25 eV, or 10% of r²SCAN+rVV10's value. RPBE, without dispersion, has the same sign as r²SCAN+rVV10."}, {"quantity": "energy to take up the last ligand from another reagent", "definition": "[the starting surface] + SiCl₄ → [the surface with 1 Cl on its Li atom and 1 F fewer] + SiFCl₃", "eV": {"r²SCAN+rVV10": -0.25, "HSE06-D3(BJ)": -0.34, "rev-vdW-DF2": -0.11, "RPBE": -0.01, "ωB97M-V": -0.27}, "agreement": "The 4 methods with dispersion agree on the sign, and span 0.23 eV, or 92% of r²SCAN+rVV10's value."}, {"quantity": "energy of the whole removal from this site by that reagent", "definition": "[the starting surface] + SiCl₄ → [the surface without its Li atom and 1 F] + LiCl + SiFCl₃", "eV": {"r²SCAN+rVV10": 3.25, "HSE06-D3(BJ)": 3.37, "rev-vdW-DF2": 3.03, "RPBE": 2.48, "ωB97M-V": 3.17}, "agreement": "The 4 methods with dispersion agree on the sign, and span 0.34 eV, or 10% of r²SCAN+rVV10's value. RPBE, without dispersion, has the same sign as r²SCAN+rVV10."}], "states": {"about": "All of these are r²SCAN+rVV10's, unless a key names another method. An atom's number is its place in the cell, and a bonded neighbour is any atom within about 1.3 times the sum of the covalent radii. A slab's gap and edges are those of the whole thin slab at its k-points, surface states and underside included, so they aren't the material's own. Where a molecule has no bound empty level, its LUMO is a state of its box. The dipole is the whole cell's, and is positive where its positive end is on top. Numbers differ from state to state. Positions are those of the reacting atom, its ligands and their bonded neighbours, or of the atoms around a vacancy, with the vacuum along +z.", "each": [{"state": "the starting surface", "formula": "Li₇₅F₇₅", "bonded_neighbours_Å": {"Li52": "F110 1.95, F129 1.99, F124 1.99, F122 1.99, F123 1.99"}, "bonds_that_tie_it_to_the_surface_Å": {"Li52": [1.95, 1.99, 1.99, 1.99, 1.99]}, "bader_charges_e": {"Li52": 0.92}, "gap_eV": {"r²SCAN+rVV10": 7.77, "HSE06-D3(BJ)": 8.75}, "band_edges_from_the_vacuum_eV": {"r²SCAN+rVV10": {"highest_filled": -8.18, "lowest_empty": -0.41}, "HSE06-D3(BJ)": {"highest_filled": -9.27, "lowest_empty": -0.53}}, "dipole_e_Å": -0.02, "positions_Å": "Li52 5.80 5.79 13.93; F110 5.79 5.79 11.98; F122 6.81 7.50 13.99; F123 4.77 4.09 13.99; F124 7.50 4.77 13.99; F129 4.09 6.81 13.99"}, {"state": "the surface with 1 Cl on its Li atom and 1 F fewer", "formula": "Li₇₅ClF₇₄", "bonded_neighbours_Å": {"Li52": "F124 1.88, F110 2.00, F122 2.04, F123 2.04, Cl150 2.37"}, "bonds_that_tie_it_to_the_surface_Å": {"Li52": [1.88, 2.0, 2.04, 2.04]}, "ligands'_bonds_to_metal_atoms_Å": ["Cl: Cl150–Li52 2.37, Cl150–Li58 2.37, Cl150–Li61 2.37, Cl150–Li62 2.37"], "rise_from_its_starting_place_Å": 0.09, "bader_charges_e": {"Li52": 0.91, "Cl150": -0.88}, "gap_eV": {"r²SCAN+rVV10": 6.59, "HSE06-D3(BJ)": 7.14}, "band_edges_from_the_vacuum_eV": {"r²SCAN+rVV10": {"highest_filled": -7.44, "lowest_empty": -0.85}, "HSE06-D3(BJ)": {"highest_filled": -8.1, "lowest_empty": -0.96}}, "dipole_e_Å": -0.3, "positions_Å": "Li52 5.91 5.72 14.02; Li58 5.18 8.64 14.02; Li61 2.26 7.91 14.02; Li62 2.99 4.98 14.02; F110 5.77 5.81 12.03; F122 6.88 7.52 13.96; F123 4.78 4.02 13.96; F124 7.52 4.76 13.99; Cl150 4.09 6.82 15.06"}, {"state": "HCl", "formula": "HCl", "bonded_neighbours_Å": {"H1": "Cl2 1.28"}, "bader_charges_e": {"H1": 0.29, "Cl2": -0.29}}, {"state": "HF", "formula": "HF", "bonded_neighbours_Å": {"H1": "F2 0.92"}, "bader_charges_e": {"H1": 0.72, "F2": -0.72}}, {"state": "the surface without its Li atom and 1 F", "formula": "Li₇₄F₇₄", "other_starts_relaxed_by_dft_lie_higher_by_eV": [0.29, 0.37], "bonded_neighbours_Å": {"F109": "Li59 1.89, Li22 1.92, Li50 1.93, Li53 1.93, Li51 1.97", "F123": "Li46 1.85, Li73 1.90, Li52 1.90, Li51 1.93", "F121": "Li57 1.85, Li74 1.89, Li73 1.93, Li50 1.95", "F122": "Li61 1.85, Li55 1.89, Li52 1.93, Li53 1.96", "Li59": "F92 1.85, F109 1.89, F112 1.97, F111 1.97, F113 2.01", "Li57": "F130 1.83, F121 1.85, F111 1.93, F126 1.95", "Li61": "F129 1.83, F122 1.85, F112 1.93, F127 1.94", "Li60": "F132 1.81, F127 1.90, F126 1.90, F113 1.91"}, "gap_eV": {"r²SCAN+rVV10": 7.39, "HSE06-D3(BJ)": 8.46}, "dipole_e_Å": -0.04, "positions_Å": "Li57 5.30 8.70 13.92; Li59 4.14 6.78 11.80; Li60 2.19 7.95 13.91; Li61 3.00 4.86 13.92; F109 5.76 5.81 11.91; F121 6.83 7.66 14.01; F122 4.63 3.99 14.01; F123 7.63 4.69 14.00"}, {"state": "LiCl", "formula": "LiCl", "bonded_neighbours_Å": {"Li1": "Cl2 2.03"}, "bader_charges_e": {"Li1": 0.93, "Cl2": -0.93}, "homo_lumo_gap_eV": {"r²SCAN+rVV10": 5.15, "HSE06-D3(BJ)": 5.22}, "positions_Å": "Li1 8.53 8.85 8.16; Cl2 7.47 7.15 7.85"}, {"state": "LiF", "formula": "LiF", "bonded_neighbours_Å": {"Li1": "F2 1.57"}, "bader_charges_e": {"Li1": 0.93, "F2": -0.93}}, {"state": "SiCl₄", "formula": "SiCl₄", "bonded_neighbours_Å": {"Si1": "Cl3 2.02, Cl2 2.02, Cl5 2.02, Cl4 2.02"}, "bader_charges_e": {"Si1": 3.03, "Cl5": -0.76}}, {"state": "SiFCl₃", "formula": "SiCl₃F", "bonded_neighbours_Å": {"Si1": "F2 1.57, Cl3 2.01, Cl4 2.01, Cl5 2.01"}, "bader_charges_e": {"Si1": 3.14, "F2": -0.86, "Cl5": -0.76}}]}, "run_times": ["r²SCAN+rVV10 relaxation in our DFT code, with the learned potential PET-MAD choosing the steps, 8 runs (148 to 150 atoms): 31 to 186 s each on 16 vCPUs (AMD EPYC, Intel Xeon).", "r²SCAN+rVV10 single point in our DFT code, with a search for lower electronic states, 8 runs (148 to 150 atoms): 37 to 57 s each on 16 vCPUs (AMD EPYC).", "search for low forms with the learned potential PET-MAD and D3(BJ), 5 runs (148 to 150 atoms): 1,852 to 4,570 s each on 16 vCPUs (AMD EPYC).", "search for low forms with the learned potential PET-MAD and D3(BJ) (150 atoms): 2,398 s on 32 vCPUs (AMD EPYC).", "rev-vdW-DF2 single point in our DFT code, with a search for lower electronic states, 4 runs (148 to 150 atoms): 28 to 60 s each on 16 vCPUs (AMD EPYC).", "RPBE single point in our DFT code, with a search for lower electronic states, 4 runs (148 to 150 atoms): 17 to 54 s each on 16 vCPUs (AMD EPYC, Intel Xeon).", "HSE06-D3(BJ) single point in our DFT code, with a search for lower electronic states, 3 runs (148 to 150 atoms): 11 to 21 s each on one H200.", "ωB97M-V single point in our DFT code, with a search for lower electronic states, 3 runs (148 to 150 atoms): 18 to 25 s each on one H200.", "HSE06-D3(BJ) single point in our DFT code, with a search for lower electronic states (150 atoms): 218 s on 16 vCPUs (AMD EPYC).", "ωB97M-V single point in our DFT code, with a search for lower electronic states (150 atoms): 741 s on 16 vCPUs (AMD EPYC).", "search for a molecule's low forms with the learned potential OrbMol-v2, 6 runs (2 to 5 atoms): 9 to 18 s each on 8 vCPUs (AMD EPYC).", "r²SCAN+rVV10 relaxation of a molecule in our DFT code, with the learned potential OrbMol-v2 choosing the steps, 6 runs (2 to 5 atoms): 12 to 17 s each on 16 vCPUs (AMD EPYC).", "r²SCAN+rVV10 single point of a molecule in our DFT code, with a search for lower electronic states, 6 runs (2 to 5 atoms): 31 to 59 s each on 8 vCPUs (AMD EPYC, Intel Xeon).", "rev-vdW-DF2 single point of a molecule in our DFT code, with a search for lower electronic states, 6 runs (2 to 5 atoms): 18 to 34 s each on 8 vCPUs (AMD EPYC, Intel Xeon).", "RPBE single point of a molecule in our DFT code, with a search for lower electronic states, 6 runs (2 to 5 atoms): 9 to 17 s each on 8 vCPUs (AMD EPYC, Intel Xeon).", "HSE06-D3(BJ) single point of a molecule in our DFT code, with a search for lower electronic states, 6 runs (2 to 5 atoms): 17 to 45 s each on 8 vCPUs (AMD EPYC, Intel Xeon).", "ωB97M-V single point of a molecule in our DFT code, with a search for lower electronic states, 6 runs (2 to 5 atoms): 49 to 99 s each on 8 vCPUs (AMD EPYC, Intel Xeon).", "r²SCAN+rVV10 single point of the bulk crystal in our DFT code, with a search for lower electronic states (2 atoms): 3 s on 16 vCPUs (AMD EPYC).", "rev-vdW-DF2 single point of the bulk crystal in our DFT code, with a search for lower electronic states (2 atoms): 4 s on 16 vCPUs (AMD EPYC).", "RPBE single point of the bulk crystal in our DFT code, with a search for lower electronic states (2 atoms): 3 s on 16 vCPUs (AMD EPYC).", "HSE06-D3(BJ) single point of the bulk crystal in our DFT code, with a search for lower electronic states (2 atoms): 16 s on 16 vCPUs (AMD EPYC).", "ωB97M-V single point of the bulk crystal in our DFT code, with a search for lower electronic states (2 atoms): 17 s on one H200."]}